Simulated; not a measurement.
{"material": "amorphous Si₂₈Ge₆Se₄₇Te₁₉", "family": "infrared chalcogenide glasses", "design": {"base": "Se", "second": "Ge", "second_percent": 6, "third": "Si", "third_percent": 28, "fourth": "Te", "fourth_percent": 19}, "nominal_atomic_percent": {"Ge": 6.0, "Se": 47.0, "Si": 28.0, "Te": 19.0}, "method": "One cell of this glass, which learned potentials quenched from the melt and DFT then relaxed. One cell's values scatter about the glass's. The melts were cooled under a load, which was chosen to bring six trial glasses near their measured densities. So fast a quench leaves more disorder than a real glass has, and the composition may really crystallise or unmix. VASP then calculated the cells in r²SCAN+rVV10 at one k-point, without spin. A cell counts as relaxed if no force is over 0.15 eV/Å. A learned potential proposes how the ions follow a strain or a field, and directions in which it slides are pinned. That can leave one cell's modulus a fifth too high. The moduli are Voigt's averages, an upper bound. Neighbours are counted within 0.4 Å of the sum of their covalent radii but not across four-membered rings, and their means are over the atoms. The mean bond length averages each kind of bond's median. The formation energy is from the elements' crystals and molecules, whose runs had their own cutoff and k-meshes, with no correction. The electrons' responses are plain r²SCAN's. The spectrum is of independent electrons on a finer mesh, with the empty bands raised by HSE06's shift. Tauc's line is fitted where α is 100,000 to 400,000 per cm. The index is at 1550 nm, from that spectrum alone. The index leaves out the defects' absorption, below the Tauc gap or under 0.25 eV in r²SCAN. A nearly gapless cell's index can be a fifth from the others'.", "check_against_measurements": {"summary": "Against measurements on chalcogenide films and glasses, this method's mean error, and its root-mean-square error in a change, were: density 3% low and 4% (32 cases, and 1 with no value); Young's modulus 14% low and 20% (32 cases); index 7% high and 11% (18 cases); dielectric constant κ 4% high and 24% (8 cases, and 2 with no value); Tauc gap 22% low and 29% (27 cases). Over amorphous materials of all sorts, they were 1% high and 2% for 50 bond lengths, and 1% high and 13% for 53 coordination numbers. Between like materials the Tauc gap did no better than predicting no change. There were too few cases to judge dielectric constant κ. No formation energy or thermal conductivity was compared.", "properties": {"density": {"bar": "met", "least_change_taken_as_resolved": "10%"}, "Young's modulus": {"bar": "missed, with an error in a change of 20%, against a bar of 13% and 44% for predicting no change", "least_change_taken_as_resolved": "22%"}, "refractive index": {"bar": "missed, with an error in a change of 11%, against a bar of 3.5% and 22% for predicting no change", "least_change_taken_as_resolved": "13%"}, "mean bond length": {"bar": "missed, with an error in a change of 2.7% among films, against a bar of 2% and 22% for predicting no change", "least_change_taken_as_resolved": "4%"}, "mean coordination number": {"bar": "missed, with an error in a change of 13% (15% among films), against a bar of 10% and 69% for predicting no change", "least_change_taken_as_resolved": "17%"}}, "failed": {"Tauc gap, between like materials": "an error in a change of 29%, against a bar of 9% and 24% for predicting no change"}}, "atoms_in_the_cell": {"Ge": 6, "Se": 47, "Si": 28, "Te": 19}, "density_g_per_cm3": 3.789, "youngs_modulus_gpa": 13.21, "mean_coordination": 2.68, "mean_bond_length_angstrom": 2.384, "formation_energy_ev_per_atom": -0.26, "static_dielectric_constant": 7.567, "refractive_index": 2.396, "tauc_gap_ev": 1.566, "bulk_modulus_gpa": 10.999, "shear_modulus_gpa": 5.081, "electronic_dielectric_constant": 5.674, "hse06_gap_between_levels_at_gamma_ev": 1.697, "failures": [], "structure_from_the_learned_potential": {"cubic_cell_side_angstrom": 14.766, "positions_angstrom": {"Ge": [[8.367, 5.053, 13.01], [5.004, 7.645, 11.495], [8.321, 10.123, 13.718], [7.83, 3.995, 10.813], [13.956, 2.136, 12.195], [12.056, 1.919, 2.195]], "Se": [[5.373, 0.218, 1.079], [0.238, 10.178, 13.032], [12.93, 7.212, 14.56], [14.42, 10.336, 9.42], [2.188, 5.292, 3.879], [8.276, 10.1, 7.663], [5.032, 11.71, 9.055], [11.246, 11.897, 2.107], [10.196, 1.671, 3.849], [5.528, 3.551, 10.553], [12.62, 0.332, 11.387], [0.514, 1.484, 14.072], [6.541, 14.46, 11.25], [10.789, 0.527, 0.455], [5.366, 11.546, 1.794], [10.357, 6.279, 12.507], [0.564, 4.81, 0.489], [1.796, 8.174, 1.167], [7.336, 13.792, 7.491], [9.134, 9.951, 3.9], [14.657, 6.099, 11.453], [0.007, 11.2, 1.996], [3.511, 5.754, 12.104], [14.25, 13.878, 8.1], [8.324, 12.915, 14.45], [7.988, 10.392, 11.255], [3.659, 1.745, 12.67], [4.498, 4.476, 0.899], [13.443, 13.227, 14.193], [7.475, 7.258, 5.281], [11.861, 1.707, 7.371], [11.285, 7.468, 5.795], [10.281, 6.392, 2.656], [8.274, 13.694, 3.097], [12.447, 3.753, 13.021], [9.407, 4.067, 6.537], [2.443, 1.908, 2.267], [5.222, 0.999, 4.793], [13.986, 7.515, 3.341], [4.099, 0.61, 8.903], [4.742, 4.336, 6.41], [5.758, 10.885, 5.396], [11.855, 4.865, 9.333], [7.259, 3.889, 3.662], [2.726, 13.4, 3.714], [8.146, 5.917, 9.439], [1.372, 13.588, 11.229]], "Si": [[1.887, 8.729, 13.725], [6.604, 11.621, 7.404], [13.921, 5.425, 13.549], [14.643, 6.879, 1.248], [5.232, 3.254, 4.462], [13.039, 11.934, 8.517], [14.518, 0.096, 10.125], [3.591, 3.786, 2.86], [11.068, 2.851, 5.522], [5.783, 13.855, 9.164], [10.542, 3.275, 8.36], [6.846, 13.248, 1.403], [6.662, 4.751, 1.626], [3.011, 0.871, 4.217], [12.145, 6.285, 4.025], [10.242, 10.228, 11.057], [1.841, 7.203, 11.943], [3.959, 13.353, 1.782], [2.505, 4.235, 5.902], [0.461, 9.283, 7.509], [9.825, 13.525, 1.391], [1.996, 0.218, 12.917], [7.603, 9.545, 5.545], [10.267, 6.278, 10.227], [0.314, 11.776, 14.612], [13.246, 12.949, 1.71], [9.536, 7.737, 4.344], [5.005, 1.333, 10.861]], "Te": [[13.146, 4.109, 4.717], [9.249, 1.983, 10.088], [1.624, 5.398, 7.966], [13.814, 0.05, 3.185], [0.544, 2.481, 10.01], [0.062, 10.776, 5.536], [12.231, 11.27, 6.253], [1.537, 1.856, 6.037], [11.206, 8.459, 9.491], [10.981, 10.197, 13.422], [6.962, 7.181, 13.591], [2.838, 9.138, 10.372], [14.229, 6.917, 7.302], [2.691, 12.903, 14.328], [7.016, 7.247, 1.595], [8.388, 3.47, 0.267], [2.936, 8.989, 7.573], [10.953, 12.405, 9.843], [4.229, 9.554, 13.369]]}}, "structure_relaxed_by_dft": {"cubic_cell_side_angstrom": 14.774, "positions_angstrom": {"Ge": [[8.374, 5.015, 13.037], [4.932, 7.638, 11.5], [8.249, 10.123, 13.722], [7.836, 3.95, 10.84], [13.89, 2.12, 12.242], [12.109, 1.973, 2.172]], "Se": [[5.364, 0.247, 1.03], [0.239, 10.112, 13.061], [12.941, 7.21, 14.547], [14.43, 10.358, 9.384], [2.228, 5.34, 3.881], [8.368, 10.124, 7.615], [5.101, 11.686, 9.11], [11.274, 11.97, 2.127], [10.238, 1.666, 3.83], [5.537, 3.534, 10.461], [12.551, 0.314, 11.422], [0.456, 1.486, 14.125], [6.528, 14.504, 11.317], [10.86, 0.569, 0.42], [5.382, 11.584, 1.775], [10.347, 6.283, 12.534], [0.527, 4.789, 0.555], [1.781, 8.179, 1.197], [7.383, 13.818, 7.57], [9.14, 9.963, 3.817], [14.683, 5.952, 11.496], [0.041, 11.25, 1.977], [3.535, 5.69, 12.126], [14.206, 13.914, 8.13], [8.33, 12.959, 14.422], [8.005, 10.373, 11.243], [3.56, 1.794, 12.629], [4.574, 4.498, 0.897], [13.444, 13.21, 14.159], [7.479, 7.302, 5.23], [11.892, 1.726, 7.344], [11.288, 7.477, 5.749], [10.318, 6.398, 2.599], [8.293, 13.778, 3.039], [12.395, 3.733, 13.093], [9.443, 4.088, 6.551], [2.453, 1.969, 2.235], [5.229, 1.006, 4.748], [13.993, 7.529, 3.339], [4.072, 0.538, 8.942], [4.743, 4.328, 6.427], [5.811, 10.961, 5.413], [11.884, 4.845, 9.36], [7.297, 3.915, 3.71], [2.721, 13.433, 3.672], [8.191, 5.874, 9.456], [1.288, 13.595, 11.273]], "Si": [[1.896, 8.675, 13.753], [6.668, 11.644, 7.44], [13.906, 5.376, 13.6], [14.638, 6.887, 1.257], [5.257, 3.271, 4.47], [13.032, 11.953, 8.503], [14.45, 0.086, 10.172], [3.633, 3.828, 2.851], [11.078, 2.864, 5.497], [5.806, 13.848, 9.227], [10.57, 3.27, 8.37], [6.856, 13.304, 1.364], [6.724, 4.776, 1.662], [3.022, 0.892, 4.163], [12.159, 6.291, 3.993], [10.262, 10.185, 11.111], [1.829, 7.088, 12.012], [3.964, 13.381, 1.737], [2.506, 4.24, 5.892], [0.462, 9.317, 7.476], [9.862, 13.582, 1.348], [1.936, 0.227, 12.952], [7.639, 9.594, 5.503], [10.304, 6.254, 10.261], [0.322, 11.774, 14.585], [13.283, 12.992, 1.685], [9.552, 7.747, 4.283], [4.971, 1.337, 10.877]], "Te": [[13.158, 4.106, 4.67], [9.246, 1.94, 10.051], [1.532, 5.323, 7.963], [13.886, 0.092, 3.144], [0.423, 2.491, 10.025], [0.052, 10.851, 5.527], [12.209, 11.318, 6.234], [1.523, 1.858, 5.985], [11.251, 8.434, 9.547], [10.924, 10.158, 13.502], [6.905, 7.129, 13.643], [2.731, 9.09, 10.425], [14.222, 6.961, 7.331], [2.715, 12.897, 14.279], [7.076, 7.269, 1.638], [8.449, 3.472, 0.327], [2.927, 8.966, 7.623], [10.986, 12.363, 9.92], [4.245, 9.514, 13.424]]}}, "run_times": ["melt and quench on a learned NEP in LAMMPS, and an anneal on PET-MAD-S 1.6, 6 runs (100 atoms): 1,019 to 1,928 s each on 4 vCPUs (AMD EPYC).", "r²SCAN+rVV10 relaxation in VASP, 6 runs (100 atoms): 260 to 751 s each on 16 vCPUs (AMD EPYC, Intel Xeon).", "r²SCAN response to a field in VASP, 4 runs (100 atoms): 953 to 3,061 s each on 16 vCPUs (AMD EPYC, Intel Xeon).", "r²SCAN+rVV10 force constants in VASP, 4 runs (100 atoms): 654 to 1,199 s each on 16 vCPUs (AMD EPYC, Intel Xeon).", "r²SCAN+rVV10 elastic constants in VASP, 6 runs (100 atoms): 929 to 1,818 s each on 16 vCPUs (AMD EPYC, Intel Xeon).", "HSE06 levels in VASP, 4 runs (100 atoms): 135 to 350 s each on 16 vCPUs (AMD EPYC, Intel Xeon).", "r²SCAN optical spectrum in VASP, 4 runs (100 atoms): 406 to 939 s each on 16 vCPUs (AMD EPYC, Intel Xeon)."]}